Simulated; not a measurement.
{"title": "an adsorbed CoCl taking Cl from the terrace, and leaving as CoCl₂, on Co(0001) with 4 Cl on the cell's terrace", "sort": "a metal adatom's uptake of a ligand, and its desorption", "process": "chemical etching, by neutral molecules or atoms in a vacuum, with no ions, light or solvent", "equation": "*CoCl + *Cl → CoCl₂(g)", "notation": "A star marks an atom or group that is bound to the metal, and (g) one molecule in the gas. The adatom is written with every ligand that touches it, whether or not that also touches the terrace.", "surface": "Co(0001), with one Co adatom as *CoCl, and 4 further Cl on the terrace in each cell (4.8 per nm²). A learned potential relaxed 240 arrangements, and DFT 3 of the lowest that have just those ligands on the adatom, a further Cl near it and a whole terrace. The lowest that kept those ligands and the terrace in DFT is used, and another form may be lower.", "series": [{"series": "A metal's adatom takes a ligand from the terrace and desorbs (the element that it takes: Cl; the atoms of that element that it already has: 1; its other ligands, which are O atoms: 0; the atoms of that element on the cell's terrace: 4)", "what_changes": "the metal and its face", "here": "Co on Co(0001)"}, {"series": "A metal's adatom takes a ligand from the terrace and desorbs (the metal and its face: Co on Co(0001); the atoms of that element that it already has: 1; its other ligands, which are O atoms: 0; the atoms of that element on the cell's terrace: 4)", "what_changes": "the element that it takes", "here": "Cl"}, {"series": "A metal's adatom takes a ligand from the terrace and desorbs (the metal and its face: Co on Co(0001); the element that it takes: Cl; its other ligands, which are O atoms: 0; the atoms of that element on the cell's terrace: 4)", "what_changes": "the atoms of that element that it already has", "here": 1}, {"series": "A metal's adatom takes a ligand from the terrace and desorbs (the metal and its face: Co on Co(0001); the element that it takes: Cl; the atoms of that element that it already has: 1; its other ligands, which are O atoms: 0)", "what_changes": "the atoms of that element on the cell's terrace", "here": 4}], "method": {"slab": "The slab was cut from the bulk crystal, with 4 atomic layers. The lowest 2 are held at the bulk's places. For this record DFT relaxed all but the 32 held atoms of the slab's 70 (Co₆₅Cl₅), in a periodic cell of 9.85 by 9.85 Å at 120° (0.84 nm²) that is 22.5 Å high.", "dft": "Plane-wave PAW DFT, with a cutoff of 510 eV (around which the plane waves fade out), a 3×3 mesh of k-points shifted from Γ by 0.5 and 0.5 of a step, Gaussian smearing of 0.2 eV and a dipole correction. Each gas is one molecule in a box, at the same cutoff. Structures were converged on r²SCAN+rVV10's own forces, to 0.03 eV/Å unless a doubt says otherwise, by our optimiser, in which a learned potential only chooses the next point. Each energy is then a single point with a search for lower electronic states, magnetic ones included. That search keeps the metal's magnetic order.", "search": "Paths were searched with the potential PET-OMat (PET-OMat-S 1.0, learned from PBE with spin), with D3(BJ) added. From 8 choices of reacting atoms it relaxed 384 poses with the bonds half made, tried to climb from 20 of them to saddles, and drove the bonds from 40 other starts, and found 47 paths, repeats included. The choices were of these sorts: with Cl pulled along the terrace; with Cl pulled off the terrace. 7 of the lowest paths were then tried in DFT. The record gives the lowest, preferring those without side reactions. Each saddle has a negative curvature in DFT, and was followed down on both sides. A lower path, or another reaction altogether, may exist. Beside those counts, a second search from 55 new starts, with another learned potential, offered DFT one further path. Lastly, a learned potential tried 263 hops, turns and uptakes, in search of a lower route, with any minima that the terrace's symmetry or an exchange of like atoms relates taken as one. That gave none that DFT confirmed as clearly lower.", "zero_point_terms": "They are harmonic, from the vibrations of 9 atoms at and around the reacting bonds, with all the others held.", "warnings": "The optimiser's points go through the program's interface for dynamics, which can warn of a trajectory's energy whenever the search jumps to an unrelated structure. A real change of electronic state at a given structure shows against its single point, and is then listed as a doubt."}, "known_errors": ["This sort of step hasn't been checked against measurements. In a related check of 14 measured bonds of H, O, Cl and I atoms to metals, r²SCAN+rVV10 overbound by a mean 12% (28% in the four with a halogen), where RPBE erred by 5%.", "In 25 such steps whose site and path were searched again, from other seeds and harder, the barrier moved by a mean 0.09 eV (16%). It fell by 0.1 to 0.2 eV in four, and rose by 0.1 to 0.5 eV in six. ", "Energies are electronic ones, extrapolated to no smearing, with no zero-point, thermal or entropy terms and no spin–orbit coupling. They hold for this slab and coverage, and the slab's size wasn't varied for this case.", "The adatom stands for one that a step edge, an ion or earlier etching has supplied, and the cost of making it isn't included. Real metals often etch through a thicker reacted layer, or as dimers and trimers, which weren't calculated."], "doubts": ["The leaving molecule has an open shell, for which semilocal DFT without spin–orbit coupling is less sure. That bears only on the energies to the gas.", "Some of these results are doubtful; see the notes after them."], "reacting_bonds": {"mechanism_searched": "The adatom binds one more Cl, which may also stay bound to the terrace. The path ends at the adsorbed CoCl₂, if that has a minimum, and the desorption is then given only as an energy.", "bonds_to_form": ["Co65–Cl68"], "bonds_free_to_break_or_stay": ["Co53–Cl68", "Co49–Cl68"]}, "outcome": "Two saddles were found on the path. The step's largest rise is from the surface before the step to the products apart. The barrier's saddle is that of the approach across the terrace, with the new bond's atoms still 3.2 Å apart. At the path's end the new ligand is on 2 terrace atoms.", "values": [{"quantity": "barrier", "definition": "The energy of saddle 1 less that of the surface before the step. It's the path's largest rise from a minimum to a later saddle. Each method takes its own largest such value, among the sound states that it calculated, so in RPBE it's from the surface before the step to saddle 2.", "eV": {"r²SCAN+rVV10": 0.26, "rev-vdW-DF2": 0.19, "RPBE": 0.22}, "agreement": "The slab's 2 methods with dispersion span 0.07 eV, or 27% of r²SCAN+rVV10's value.", "zero_point_term_to_add_eV": {"r²SCAN+rVV10": -0.01}}, {"quantity": "reverse barrier", "definition": "The energy of saddle 1 less that of the path's end. It's the largest such rise on the way back from the path's end, from a minimum that has the new bond, and before any clearly lower one that lacks it. Each method takes its own largest such value, among the sound states that it calculated, so in RPBE it's from the path's end to saddle 2.", "eV": {"r²SCAN+rVV10": 0.23, "rev-vdW-DF2": 0.33, "RPBE": 0.13}, "agreement": "The slab's 2 methods with dispersion span 0.10 eV, or 43% of r²SCAN+rVV10's value.", "zero_point_term_to_add_eV": {"r²SCAN+rVV10": -0.01}}, {"quantity": "largest rise", "definition": "Each method's own largest rise from one state to a later one, between the reactants and the products, among the states that it calculated. In r²SCAN+rVV10 it's from the surface before the step to the products apart.", "eV": {"r²SCAN+rVV10": 2.83, "rev-vdW-DF2": 3.13, "RPBE": 1.68}, "agreement": "The slab's 2 methods with dispersion span 0.30 eV, or 11% of r²SCAN+rVV10's value.", "zero_point_term_to_add_eV": {"r²SCAN+rVV10": -0.02}}, {"quantity": "reaction energy", "definition": "The energy of the products apart less that of the surface before the step. It's negative where the step releases energy. The surface after is the lowest of 3 relaxed forms.", "eV": {"r²SCAN+rVV10": 2.83, "rev-vdW-DF2": 2.99, "RPBE": 1.68}, "agreement": "The slab's 2 methods with dispersion agree on the sign, and span 0.16 eV, or 6% of r²SCAN+rVV10's value. RPBE, without dispersion, has the same sign as r²SCAN+rVV10.", "zero_point_term_to_add_eV": {"r²SCAN+rVV10": -0.02}}, {"quantity": "reaction energy before anything leaves", "definition": "The energy of the path's end less that of the surface before the step. The path's end may not be the adsorbed product's lowest form.", "eV": {"r²SCAN+rVV10": 0.02, "rev-vdW-DF2": -0.14, "RPBE": 0.09}, "agreement": "The slab's 2 methods with dispersion lie on both sides of zero, and span 0.16 eV.", "zero_point_term_to_add_eV": {"r²SCAN+rVV10": 0.0}}, {"quantity": "desorption energy of what leaves", "definition": "The energy of the products apart less that of the path's end. It includes the surface's relaxation afterwards, and no barrier to it was searched for. The path's end may not be the adsorbed product's lowest form.", "eV": {"r²SCAN+rVV10": 2.8, "rev-vdW-DF2": 3.13, "RPBE": 1.6}, "agreement": "The slab's 2 methods with dispersion agree on the sign, and span 0.33 eV, or 12% of r²SCAN+rVV10's value. RPBE, without dispersion, has the same sign as r²SCAN+rVV10.", "zero_point_term_to_add_eV": {"r²SCAN+rVV10": -0.02}}, {"quantity": "reaction energy to the lowest adsorbed product found", "definition": "The energy of the lowest adsorbed product of a separate search, to which no path was calculated, less that of the surface before the step. In it the adatom is on 4 terrace atoms, and has Cl at 2.18 Å (on 1 terrace atom) and Cl at 2.27 Å (on 2 terrace atoms).", "eV": {"r²SCAN+rVV10": -0.18, "rev-vdW-DF2": -0.25, "RPBE": -0.05}}, {"quantity": "desorption energy from the lowest adsorbed product found", "definition": "The energy of the products apart less that of this adsorbed product. No barrier to it was searched for.", "eV": {"r²SCAN+rVV10": 3.01, "rev-vdW-DF2": 3.23, "RPBE": 1.73}, "agreement": "The slab's 2 methods with dispersion agree on the sign, and span 0.22 eV, or 7% of r²SCAN+rVV10's value. RPBE, without dispersion, has the same sign as r²SCAN+rVV10."}], "rate_constants": {"about": "log₁₀ of rates in s⁻¹ over one saddle at one site, by harmonic transition-state theory. Each takes its method's energies, and r²SCAN+rVV10's quantum vibrations of the atoms that the zero-point terms cover, with those under 50 cm⁻¹ raised to that. The spread is that of the methods with dispersion. It isn't the whole error, since tunnelling, other paths, anharmonic motion and the other atoms' entropy are left out. None is given where a barrier is too low for the theory, or from a molecule that the method binds by under 3kT. They haven't been checked against measurements, and aren't rates of growth or etching.", "tables": [{"of": "From the surface before the step over saddle 1. The products lie above this saddle, so the whole step can be far slower. In RPBE another of the path's rises is larger, so there the step can be slower than this.", "rates": [{"celsius": 25, "log10_per_second": {"r²SCAN+rVV10": 8.4, "rev-vdW-DF2": 9.6, "RPBE": 10.2}, "spread_in_decades": 1.2}, {"celsius": 250, "log10_per_second": {"r²SCAN+rVV10": 10.3, "rev-vdW-DF2": 10.9, "RPBE": 11.3}, "spread_in_decades": 0.6}, {"celsius": 600, "log10_per_second": {"r²SCAN+rVV10": 11.2, "rev-vdW-DF2": 11.6, "RPBE": 11.9}, "spread_in_decades": 0.4}]}, {"of": "Backwards from the path's end over saddle 1. In RPBE another of the path's rises is larger, so there the step can be slower than this.", "rates": [{"celsius": 25, "log10_per_second": {"r²SCAN+rVV10": 9.0, "rev-vdW-DF2": 7.4, "RPBE": 11.8}, "spread_in_decades": 1.6}, {"celsius": 250, "log10_per_second": {"r²SCAN+rVV10": 10.7, "rev-vdW-DF2": 9.7, "RPBE": null}, "spread_in_decades": 1.0}, {"celsius": 600, "log10_per_second": {"r²SCAN+rVV10": 11.6, "rev-vdW-DF2": 11.0, "RPBE": null}, "spread_in_decades": 0.6}]}]}, "notes": ["In the surface after the step the other adsorbed Cl atoms are in the lowest arrangement that was relaxed for this record, so the energies to the gas include their rearranging."], "states": {"about": "All of these are r²SCAN+rVV10's, unless a key names another method. An atom's number is its place in the cell, and a bonded neighbour is any atom within about 1.3 times the sum of the covalent radii, which at a saddle can be a mere contact. Energies count from the surface before the step, with any arriving gas far away. An imaginary wavenumber is from DFT's curvature along a direction that the optimiser's model gave, so its size is a lower limit. Atoms' moments are Hirshfeld's. Where a molecule has no bound empty level, its LUMO is a state of its box. A d band's centre is taken from 10 eV below the Fermi level to 5 eV above. The dipole is the whole cell's, and is positive where its positive end is on top.", "in_order": [{"state": "the surface before the step", "is": "a minimum", "energy_eV": 0.0, "lengths_Å": {"Co65–Cl68": 3.49, "Co53–Cl68": 2.33, "Co49–Cl68": 2.32}, "bonded_neighbours_Å": {"Co49": "Cl68 2.32, 9 Co at 2.42 to 2.56", "Co53": "Cl68 2.33, 9 Co at 2.39 to 2.53", "Co65": "Cl66 2.09, Co59 2.24, Co55 2.26, Co54 2.51, Co60 2.75", "Cl68": "Co49 2.32, Co53 2.33, Co54 2.35"}, "bader_charges_e": {"Co49": 0.14, "Co53": 0.16, "Co65": 0.5, "Cl68": -0.54}, "moments_muB": {"cell": 118.3, "Co49": 1.81, "Co53": 1.84, "Co65": 2.23, "Cl68": 0.09}, "work_function_eV": 5.83, "d_band_centres_from_the_fermi_level_eV": {"Co49": -1.88, "Co53": -1.95, "Co65": -2.04}, "cell's_moment_by_method_muB": {"r²SCAN+rVV10": 118.3, "rev-vdW-DF2": 108.9, "RPBE": 110.0}, "dipole_e_Å": -0.32}, {"state": "the path's start", "is": "a minimum", "energy_eV": 0.0, "lengths_Å": {"Co65–Cl68": 3.49, "Co53–Cl68": 2.33, "Co49–Cl68": 2.32}}, {"state": "saddle 1", "is": "a saddle", "energy_eV": 0.26, "lengths_Å": {"Co65–Cl68": 3.21, "Co53–Cl68": 3.05, "Co49–Cl68": 2.27}, "angles_deg": {"Co53–Cl68–Co65": 95, "Co49–Cl68–Co65": 116}, "imaginary_wavenumber_per_cm": 40, "bonded_neighbours_Å": {"Co49": "Cl68 2.27, 9 Co at 2.41 to 2.54", "Co53": "9 Co at 2.35 to 2.51", "Co65": "Cl66 2.09, Co59 2.24, Co55 2.28, Co54 2.51, Co60 2.76", "Cl68": "Co49 2.27, Co54 2.33"}, "bader_charges_e": {"Co49": 0.14, "Co53": 0.08, "Co65": 0.52, "Cl68": -0.54}, "moments_muB": {"cell": 118.25, "Co49": 1.79, "Co53": 1.88, "Co65": 2.24, "Cl68": 0.07}, "work_function_eV": 5.88, "dipole_e_Å": -0.34}, {"state": "intermediate 1", "is": "a minimum", "energy_eV": 0.17, "lengths_Å": {"Co65–Cl68": 3.15, "Co53–Cl68": 3.49, "Co49–Cl68": 2.3}, "other_bonds_since_the_reactants": "Co50–Cl68 formed"}, {"state": "saddle 2", "is": "a saddle", "energy_eV": 0.25, "lengths_Å": {"Co65–Cl68": 2.4, "Co53–Cl68": 3.64, "Co49–Cl68": 2.43}, "angles_deg": {"Co53–Cl68–Co65": 86, "Co49–Cl68–Co65": 112}, "imaginary_wavenumber_per_cm": 48, "bonded_neighbours_Å": {"Co49": "9 Co at 2.41 to 2.49, Cl68 2.43", "Co53": "9 Co at 2.34 to 2.49", "Co65": "Cl66 2.11, Cl68 2.40, Co55 2.30, Co54 2.31, Co59 2.46", "Cl68": "Co65 2.40, Co50 2.40, Co49 2.43, Co54 2.62"}, "bader_charges_e": {"Co49": 0.12, "Co53": 0.03, "Co65": 0.62, "Cl68": -0.56}, "moments_muB": {"cell": 118.22, "Co49": 1.82, "Co53": 1.85, "Co65": 2.23, "Cl68": 0.1}, "work_function_eV": 5.6, "dipole_e_Å": -0.21, "other_bonds_since_the_reactants": "Co50–Cl68 formed, and Co60–Co65 parted"}, {"state": "the path's end", "is": "a minimum", "energy_eV": 0.02, "lengths_Å": {"Co65–Cl68": 2.26, "Co53–Cl68": 4.01, "Co49–Cl68": 2.53}, "bonded_neighbours_Å": {"Co49": "9 Co at 2.41 to 2.50, Cl68 2.53", "Co53": "9 Co at 2.35 to 2.50", "Co65": "Cl66 2.18, Cl68 2.26, Co54 2.26, Co55 2.36, Co50 2.64, Co59 2.66", "Cl68": "Co65 2.26, Co50 2.38, Co49 2.53"}, "bader_charges_e": {"Co49": 0.12, "Co53": 0.02, "Co65": 0.59, "Cl68": -0.57}, "moments_muB": {"cell": 118.22, "Co49": 1.85, "Co53": 1.85, "Co65": 2.09, "Cl68": 0.09}, "work_function_eV": 5.06, "dipole_e_Å": 0.04, "other_bonds_since_the_reactants": "Co50–Co65, Co50–Cl68 and Co59–Cl66 formed, and Co54–Cl68 and Co60–Co65 parted"}, {"state": "the surface after the step", "is": "a minimum", "bonded_neighbours_Å": {"Co49": "9 Co at 2.36 to 2.49", "Co53": "Cl69 2.34, 9 Co at 2.41 to 2.54"}, "bader_charges_e": {"Co49": 0.01, "Co53": 0.13}, "moments_muB": {"cell": 115.47, "Co49": 1.83, "Co53": 1.79}, "work_function_eV": 5.08, "cell's_moment_by_method_muB": {"r²SCAN+rVV10": 115.5, "rev-vdW-DF2": 106.7, "RPBE": 107.7}, "dipole_e_Å": 0.04}, {"state": "the leaving gas", "is": "a molecule of CoCl₂", "lengths_Å": {"Co65–Cl68": 2.06}, "bonded_neighbours_Å": {"Co65": "Cl68 2.06, Cl66 2.06", "Cl68": "Co65 2.06"}, "bader_charges_e": {"Co65": 1.06, "Cl68": -0.53}, "moments_muB": {"molecule": 3.0, "Co65": 2.58, "Cl66": 0.21, "Cl68": 0.21}, "homo_lumo_gap_eV": {"r²SCAN+rVV10": 1.79}}]}, "structures": {"about": "Positions in Å of the reacting groups and the atoms that hold them, with the vacuum along +z. The minima and saddles are r²SCAN+rVV10's. The slab is periodic in its plane, so two bonded atoms may be printed a cell apart.", "the path's start": "Co49 1.20 0.70 12.04; Co50 -0.02 2.85 11.94; Co53 3.72 0.74 12.01; Co54 2.45 2.93 12.14; Co55 1.21 4.99 11.91; Co59 3.73 5.03 11.92; Co60 2.47 7.07 12.15; Co65 2.48 4.83 13.77; Cl66 2.52 5.17 15.83; Cl68 2.45 1.35 13.88", "saddle 1": "Co49 1.21 0.71 12.02; Co50 0.01 2.83 11.98; Co53 3.71 0.75 11.95; Co54 2.46 2.91 12.15; Co55 1.21 5.01 11.91; Co59 3.73 5.02 11.91; Co60 2.47 7.06 12.16; Co65 2.51 4.82 13.77; Cl66 2.59 5.29 15.81; Cl68 1.66 1.74 13.99", "saddle 2": "Co49 1.23 0.72 12.03; Co50 0.02 2.86 12.06; Co53 3.72 0.73 11.92; Co54 2.48 2.81 11.96; Co55 1.23 5.03 11.93; Co59 3.67 4.99 12.01; Co60 2.47 7.11 12.07; Co65 2.22 4.17 13.81; Cl66 3.15 5.16 15.43; Cl68 1.10 2.06 14.05", "the path's end": "Co49 1.24 0.73 12.06; Co50 0.03 2.87 12.11; Co53 3.70 0.74 11.91; Co54 2.52 2.80 11.84; Co55 1.23 5.01 11.90; Co59 3.62 4.99 12.21; Co60 2.44 7.13 12.01; Co65 1.87 3.75 13.79; Cl66 3.29 5.21 14.58; Cl68 0.63 1.91 14.21"}, "notes_on_the_results": {"doubts": ["Another proposed path, which might be lower, came to nothing in DFT. The path has a hump, at which no saddle was found."]}, "run_times": ["search for an adatom's site with the learned potential PET-OMat and D3(BJ), 2 runs (70 atoms): 187 to 319 s each on 16 vCPUs (AMD EPYC).", "r²SCAN+rVV10 relaxation, with the learned potential PET-OMat choosing the steps, 12 runs (67 to 70 atoms): 420 to 2,724 s each on 16 vCPUs (AMD EPYC, AMD EPYC 9755, Intel Xeon).", "r²SCAN+rVV10 single point, with a search for lower electronic states, 20 runs (67 to 70 atoms): 276 to 1,922 s each on 16 vCPUs (AMD EPYC, AMD EPYC 9755, Intel Xeon, Intel Xeon Platinum 8488C).", "r²SCAN+rVV10 relaxations of a molecule in the DFT code, from several shapes and spins (3 atoms): 1,033 s on 8 vCPUs (AMD EPYC).", "starts for a second search with the learned potential PET-OMat and D3(BJ), 2 runs (70 atoms): 96 to 154 s each on 8 vCPUs (AMD EPYC, Intel Xeon).", "searches for saddles and their ends with a learned potential, and not DFT, 7 runs (70 atoms): 9 to 55 s each on one shared H100.", "single points on a second search's paths with the learned potential PET-OMat and D3(BJ), 2 runs (70 atoms): 21 to 35 s each on 4 vCPUs (AMD EPYC, Intel Xeon).", "search for the step's paths with the learned potential PET-OMat and D3(BJ), 2 runs (70 atoms): 473 to 493 s each on 16 vCPUs (AMD EPYC).", "r²SCAN+rVV10 search for saddles and their ends in the DFT code, with the learned potential PET-OMat choosing the steps, 2 runs (70 atoms): 8,147 to 35,438 s each on 16 vCPUs (AMD EPYC, AMD EPYC 9755).", "relaxations with the learned potential PET-OMat and D3(BJ) (67 atoms): 128 s on 8 vCPUs (Intel Xeon).", "r²SCAN+rVV10 relaxation of a molecule in the DFT code, with the learned potential PET-MAD choosing the steps, 2 runs (3 atoms): 57 to 68 s each on 8 vCPUs (AMD EPYC).", "r²SCAN+rVV10 single point of a molecule in the DFT code, with a search for lower electronic states, 2 runs (3 atoms): 33 to 38 s each on 8 vCPUs (AMD EPYC, AMD EPYC 9755).", "rev-vdW-DF2 single point of a molecule in the DFT code, with a search for lower electronic states (3 atoms): 196 s on 8 vCPUs (Intel Xeon).", "RPBE single point of a molecule in the DFT code, with a search for lower electronic states (3 atoms): 45 s on 8 vCPUs (Intel Xeon).", "rev-vdW-DF2 single point, with a search for lower electronic states, 2 runs (70 atoms): 149 to 283 s each on 16 vCPUs (AMD EPYC, Intel Xeon).", "RPBE single point, with a search for lower electronic states, 2 runs (70 atoms): 182 to 262 s each on 16 vCPUs (Intel Xeon).", "rev-vdW-DF2 single points on 4 structures in the DFT code, with a search for lower electronic states (70 atoms): 900 s on 16 vCPUs (AMD EPYC 9755).", "RPBE single points on 4 structures in the DFT code, with a search for lower electronic states (70 atoms): 1,850 s on 16 vCPUs (Intel Xeon).", "r²SCAN+rVV10 force constants by finite differences in the DFT code, 5 runs (67 to 70 atoms): 1,479 to 3,094 s each on 16 vCPUs (AMD EPYC, Intel Xeon, Intel Xeon 6975P-C).", "r²SCAN+rVV10 force constants by finite differences in the DFT code (3 atoms): 370 s on 8 vCPUs (Intel Xeon).", "relaxations with a learned potential, and not DFT (70 atoms): 1 s on one shared H100.", "r²SCAN+rVV10 rough relaxation of a proposed saddle across its mode in the DFT code, with the learned potential PET-OMat choosing the steps, 4 runs (70 atoms): 715 to 1,706 s each on 16 vCPUs (AMD EPYC 9755).", "r²SCAN+rVV10 rough relaxation of a proposed minimum in the DFT code, with the learned potential PET-OMat choosing the steps (70 atoms): 791 s on 16 vCPUs (AMD EPYC 9755)."]}